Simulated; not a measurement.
{"material": "amorphous Si₆₇B₁₉Al₁₄ oxynitride with 60% N", "nominal_atomic_percent": {"Al": 5.81, "B": 7.88, "N": 35.12, "O": 23.41, "Si": 27.78}, "how_its_cells_were_made": "The learned potential PET-MAD-S 1.6 cooled 6 melts of about 101 atoms (starting temperature 4000 to 4300 K) at 110 to 120 K/ps, with its pressure corrected to DFT's, to 45% of their starting temperature, and then to 300 K in a few ps. VASP, in r²SCAN+rVV10 without spin, then relaxed each glass's atoms and volume at 0 K. Springs kept the hot anions from pairing. So fast a quench leaves more disorder than a real glass has, and the composition may really crystallise or unmix.", "caution": "Some of these results are doubtful; see the notes after them.", "cell": "Number 3 of 6. One cell's values scatter about the glass's.", "atoms_in_the_cell": {"Al": 6, "B": 8, "N": 36, "O": 23, "Si": 28}, "structure": {"method": "A learned potential's quench, last relaxed in r²SCAN+rVV10 by our DFT code.", "cubic_cell_side_angstrom": 10.584, "positions_angstrom": {"Al": [[8.8, 0.67, 7.39], [5.66, 7.22, 1.59], [3.95, 8.99, 6.74], [0.13, 2.95, 3.44], [2.48, 0.93, 3.18], [2.83, 3.26, 4.51]], "B": [[4.13, 5.98, 3.58], [8.07, 9.0, 1.92], [3.98, 2.19, 1.64], [1.96, 5.22, 2.5], [7.7, 6.54, 5.7], [9.68, 3.37, 7.79], [7.99, 5.57, 1.55], [9.03, 3.97, 1.51]], "N": [[3.62, 5.74, 4.93], [9.85, 4.74, 8.33], [8.15, 7.94, 5.65], [6.79, 6.58, 6.85], [8.03, 4.46, 2.49], [9.93, 2.93, 1.7], [8.61, 2.46, 7.85], [8.0, 0.03, 5.8], [5.15, 8.97, 2.07], [1.44, 4.54, 3.74], [1.49, 1.91, 4.77], [1.88, 4.24, 9.32], [2.27, 9.37, 6.08], [1.88, 5.4, 6.68], [0.27, 0.44, 7.13], [3.77, 2.38, 3.21], [3.19, 7.91, 8.35], [6.38, 2.99, 4.38], [3.88, 3.41, 6.04], [5.68, 7.35, 10.13], [8.33, 9.26, 3.16], [7.2, 4.72, 9.06], [8.94, 5.03, 0.54], [2.79, 9.77, 3.38], [6.1, 2.13, 9.19], [5.54, 2.21, 1.61], [5.49, 0.31, 4.09], [5.71, 9.28, 6.42], [0.43, 3.08, 7.19], [1.0, 1.62, 10.04], [5.3, 0.22, 10.35], [9.3, 10.58, 9.06], [7.92, 9.09, 0.52], [1.38, 9.54, 9.1], [6.4, 3.83, 6.95], [4.54, 5.6, 7.96]], "O": [[3.39, 6.18, 10.46], [5.63, 1.37, 6.54], [3.32, 9.14, 0.17], [0.99, 6.71, 9.57], [1.32, 5.24, 1.29], [3.41, 1.98, 8.86], [1.15, 1.62, 2.35], [7.24, 8.85, 8.45], [4.13, 8.32, 4.72], [3.11, 5.93, 2.59], [7.35, 6.75, 1.5], [4.0, 10.31, 8.21], [5.31, 6.31, 3.08], [3.53, 0.73, 1.55], [7.95, 5.42, 4.97], [7.83, 1.24, 0.5], [1.49, 7.31, 4.45], [8.53, 6.99, 9.45], [3.19, 2.97, 0.71], [10.33, 9.47, 5.04], [0.29, 8.07, 7.29], [9.27, 3.16, 4.46], [10.05, 0.18, 0.99]], "Si": [[5.5, 1.96, 3.32], [2.39, 2.7, 9.91], [7.14, 3.16, 8.32], [4.78, 1.08, 8.93], [1.88, 5.81, 4.96], [3.05, 9.41, 9.23], [4.41, 10.02, 0.96], [1.9, 5.58, 10.39], [3.65, 5.05, 6.56], [4.32, 6.76, 9.25], [1.32, 7.91, 8.53], [0.38, 0.34, 9.02], [6.29, 1.55, 0.24], [7.89, 4.0, 4.12], [5.52, 2.92, 5.91], [8.73, 10.54, 0.06], [0.19, 1.65, 1.04], [6.24, 5.3, 7.74], [0.83, 1.8, 6.25], [4.54, 9.51, 3.56], [8.69, 9.31, 4.79], [0.94, 4.55, 7.89], [2.46, 8.65, 4.56], [6.27, 0.11, 5.66], [6.99, 8.29, 6.92], [8.71, 5.38, 9.5], [0.63, 9.43, 6.39], [7.3, 7.98, 9.85]]}}, "density": {"method": "The volume that VASP's r²SCAN+rVV10 gave after the learned potential's quench.", "known_error": "It was 4% from the measured density (root mean square) in 45 oxide glasses and dense films.", "g_per_cm3": 2.67}, "thermal_conductivity": {"method": "Calculated by the harmonic theory of Allen and Feldman, in r²SCAN+rVV10 without spin, by our plane-wave PAW DFT code. That relaxed the cell's atoms again at its volume, to 0.003 eV/Å, and found its force constants by perturbation theory, at 500 eV and Γ. They were interpolated to 4×4×4 wavevectors, with the long-ranged forces of the Born charges. A mode's diffusivity sums its couplings to the others by the heat flux, and we gave that sum's delta function a Gaussian's standard deviation of 1.8 meV, which is four spacings of the lower half of the modes. The modes have Bose–Einstein statistics, and the structure is frozen at every temperature. Anharmonicity, the long free paths of sound waves, any electrons' heat and a film's interfaces are left out.", "known_error": "It usually reads low, and it failed its check on films. For about 55 bulk oxide glasses at room temperature, it gave a median 0.8 of the measured value, and 0.65 to 1.1 for eight in ten. About a quarter of those were measured as diffusivities, which we multiplied by our own heat capacities. For 19 oxide and nitride films the median was 0.8 too, but that range was 0.5 to 1.6, and it predicted the changes between one laboratory's films no better than assuming none. In–Zn and In–Ga–Zn oxides read 0.45 to 0.75, and no oxide of Hf or Zr could be checked. Other temperatures are nearly unchecked, and the cold values can be much lower still, as Si₃N₄'s was at 100 K.", "at_300_k_w_per_m_k": 1.12, "along_x_y_and_z_at_300_k_w_per_m_k": [1.06, 1.04, 1.24], "by_temperature_w_per_m_k": {"100 K": 0.441, "150 K": 0.686, "200 K": 0.872, "250 K": 1.01, "300 K": 1.12, "400 K": 1.26, "500 K": 1.35, "600 K": 1.4}}, "dielectric_response": {"method": "Perturbation theory in r²SCAN+rVV10 by our DFT code, on a shifted 2×2×2 mesh, with the ions' part from the harmonic modes at Γ. One soft mode can dominate that part in a cell.", "known_error": "These weren't themselves checked against measurements. In 356 oxide cells both constants were a median 2% above those of a method in VASP, whose static constant erred by about 25% against measured oxides. That one was 1.6 to 1.8 times too high for five of nine films with much La or Zr, and only 0.4 to 0.6 of the four highest measured constants, those of Nb₂O₅, SrTa₂O₆, LaLuO₃ and a bismuth borate.", "electronic_dielectric_constant": 3.27, "static_dielectric_constant": 6.69, "mean_born_charges_e": {"Al": 2.8, "B": 2.08, "N": -2.22, "O": -1.88, "Si": 3.21}}, "notes_on_the_results": {"caution": ["In this cell, as last relaxed in r²SCAN+rVV10 by our DFT code, boron has only two neighbours within 2 Å at 1 of 8 sites. The learned potential's fast quench often leaves such atoms, which a real glass needn't have. In r²SCAN+rVV10, cells with them typically have a harmonic mode at 1,800 to 2,100 cm⁻¹, which cells without them lack."]}, "run_times": ["r²SCAN+rVV10 relaxation, perturbation theory with a field and Allen–Feldman sums in our DFT code (101 atoms): 344 s on 16 vCPUs (AMD EPYC)."]}